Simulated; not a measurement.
{"formula": "YAu2Sn2", "space_group": "P2_1/m", "property": "Bader charges", "method": {"name": "r²SCAN, with Bader's analysis of the density", "program": "our DFT code", "known_error": "In our tests on over 100 crystals, our DFT code's and VASP's mean charges of an element differed by 0.01 e in the median, and by about 0.3 e at most, in perchlorates, where our DFT code's match a calculation with all the electrons."}, "notes": ["Sites are numbered by element in the order of the structure's list, and are given only where an element's atoms differ by 0.05 e or more.", "A Bader charge is not an oxidation state: in a salt it's usually smaller, and in an alloy it also counts how the atoms share the space.", "Our own script averages the atoms' charges, and gives any maximum of the density on a bond between two like atoms of a non-metal or metalloid to those atoms.", "Electrons between the atoms, as in an electride, count as an atom's unless the density has a maximum there.", "The values leave out spin–orbit coupling."], "structure": {"cell": {"a": 4.668, "b": 4.618, "c": 11.551, "beta": 103.17}, "sites": [["Y", "2e", 0.1544, 0.25, 0.3138], ["Au", "2e", 0.7208, 0.25, 0.4883], ["Au", "2e", 0.7922, 0.25, 0.8445], ["Sn", "2e", 0.2908, 0.25, 0.0218], ["Sn", "2e", 0.3134, 0.25, 0.653]], "relaxed_in": "r²SCAN", "starting_structure": "a calculated one from the Alexandria database"}, "values": {"mean_charges_e": {"Y": 1.77, "Au": -1.08, "Sn": 0.2}, "charges_of_unlike_sites_e": {"Au1": -1.04, "Au2": -1.13, "Sn1": 0.35, "Sn2": 0.04}, "mean_basin_volumes_Å3": {"Y": 16.5, "Au": 26.5, "Sn": 25.9}}, "ground_state": {"method": "r²SCAN", "program": "our DFT code", "energy_above_hull_meV_per_atom": 113, "magnetic_order": "none"}, "run_times": {"this_property": ["Our DFT code, r²SCAN single point with Bader charges (10 atoms, 396 k-points): 16 s on 16 vCPUs (Intel Xeon)."]}}